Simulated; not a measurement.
{"material": "amorphous SiO₂/largely crystalline HfO₂ with an oxide layer of 75% Sr and 25% Nd", "family": "dipole layers between amorphous silica and largely crystalline hafnia", "design": {"dopant": "Nd", "codopant": "Sr", "share": 75}, "added_cations_1e14_per_cm2": {"Nd": 1.81, "Sr": 5.44}, "method": "Learned potentials made this structure. NEP89 quenched the two films, and PET-MAD relaxed them, and then, with every mass set to 25 u, melted the middle of the stack at 5000 K, held it at 3200 K for 4.5 ps, cooled it to 1400 K in 9 ps and then to 100 K, and relaxed it. r²SCAN in our DFT code at 500 eV (PAW, Γ point, dipole correction) then relaxed it for up to 12 steps, towards 0.12 eV/Å. Atoms tagged 0 stayed where the potentials put them, and those tagged 2 moved as one body. The undoped stacks' and crystalline oxides' values were calculated beforehand in our DFT code, with the same PAW files. A threshold shift is the vacuum step of a blank, which is the same stack with a layer of HfO₂, less this stack's. The learned potential is poor for open 4f shells, so it melted La in place of Nd, and only the DFT relaxation tells the two apart. There Nd is trivalent, with its 4f electrons held in the core, so their levels are left out of the gap.", "check_against_measurements": "This method missed its check: for six elements, differences between mean shifts were 0.32 V off, where 0.25 was allowed and predicting no change gives 0.44. That supports a large change's direction, and not its size. The other quantities are unchecked. No measured shift was compared for Nd. Measured with Sr alone, in other stacks: the most negative of five caps of unknown dose (Kirsch et al., Applied Physics Letters, 2008), whose shifts were 0.25 to 0.6 V in size (Sivasubramani et al., VLSI Symposium 2007).", "limits": "There is no silicon channel, gate metal or fixed charge, and the layer was put at the interface by hand. The potentials have no explicit long-range electrostatics. PET-MAD's energies favour large dipoles more than r²SCAN's do, so it probably exaggerates differences between layers. The slab's free faces can set its gap. The melt's height is fixed by an assumed volume for each oxide, which the added thickness mostly repeats.", "note": "This is one small glass. Its step scatters from glass to glass by 0.6 to 1.2 V, depending on the layer, so only the mean of many is a prediction. A state's shares are as our DFT code divides it among the atoms, and another division would give other shares.", "caution": "Some of these results are doubtful; see the notes after them.", "zero_of_the_shifts": "The blank only adds HfO₂ to HfO₂, which should shift nothing, yet its vacuum step lies 0.26 ± 0.05 V from that of the stack with no layer, for an unknown cause. So the zero of these shifts is unsure by about that much, and those from the blank were mostly more negative than the measured ones.", "threshold_shift_of_all_cells_V": {"mean": -0.955, "standard_error": 0.083, "cells": 128, "mean_from_the_stack_with_no_layer": -0.69}, "r2SCAN": {"vacuum_step_hafnia_less_silica_eV": 0.055, "slab_gap_eV": 3.292, "highest_filled_state_shares": {"O": 0.95, "Si": 0.0, "Hf": 0.04, "Sr": 0.0, "Nd": 0.0}, "lowest_empty_state_shares": {"O": 0.61, "Si": 0.35, "Hf": 0.0, "Sr": 0.04, "Nd": 0.0}, "threshold_shift_V": -1.345, "largest_force_left_eV_per_angstrom": 0.087, "dopants": {"Nd": {"effective_coordination_number": 6.19, "oxygen_bond_angstrom": 2.407, "share_of_its_oxygens_on_Si": 0.42, "share_of_its_oxygens_on_Hf": 0.75}, "Sr": {"effective_coordination_number": 5.24, "oxygen_bond_angstrom": 2.522, "share_of_its_oxygens_on_Si": 0.74, "share_of_its_oxygens_on_Hf": 0.52}}, "Si_O_Si_bridges": 38, "oxygens_on_one_Si": 20, "O_O_bonds": 0}, "structure_from_the_learned_potentials": {"cell_angstrom": [10.5, 10.5, 29.0], "elements": "O Si O Si O O O Si Si Si Si O O O O O O O Si O O O O O O O O Si Si O O O Si Si Si Si O O O O O Si O Si Si O O Si O O O Si Si Si O O Si O O O O O O O O O O Si Si O O Si O O O Hf Hf O O O O Hf Hf O O Hf O O O Hf Hf O Hf O O O O O O Hf Hf Hf O Hf Hf O O O O O O O O O Hf Hf Hf O O O O Hf Hf O O O Hf O O Hf O Hf Hf O Hf O O O O Hf O O O O O Sr O O O O Sr Nd Nd Sr O O Sr O O Sr Sr", "tags": "00011100100010000111001100100010110000110000111000011111110011111011111012211122112222122111112111222211121111111112222122222211112121212212222211111111111111111", "positions_angstrom": [[5.39, 8.342, 5.725], [2.246, 3.444, 5.808], [2.34, 6.485, 7.792], [3.658, 8.59, 10.759], [6.042, 2.974, 10.056], [6.624, 9.933, 14.452], [1.194, 2.421, 5.091], [0.856, 8.887, 6.307], [7.609, 3.079, 9.582], [4.861, 2.137, 6.423], [2.404, 6.354, 6.163], [0.125, 1.775, 7.416], [7.868, 1.436, 9.509], [1.341, 10.381, 5.869], [5.27, 7.155, 8.04], [6.27, 3.005, 6.435], [5.158, 4.375, 8.283], [0.925, 3.194, 11.362], [10.276, 4.126, 10.66], [7.593, 7.686, 13.888], [3.773, 2.955, 5.516], [7.704, 4.504, 8.319], [10.123, 8.222, 12.318], [1.145, 9.976, 11.063], [3.962, 6.274, 5.795], [1.108, 8.76, 7.904], [2.714, 7.584, 9.91], [6.443, 4.4, 7.288], [5.823, 9.786, 6.338], [7.312, 9.922, 5.749], [9.246, 9.972, 10.571], [1.628, 7.661, 5.568], [10.439, 8.885, 10.9], [7.145, 3.864, 14.617], [0.986, 2.712, 8.396], [5.941, 8.342, 8.896], [6.418, 5.698, 6.296], [5.719, 9.681, 7.967], [7.678, 2.374, 14.292], [2.28, 8.245, 16.223], [4.353, 1.982, 7.974], [0.433, 1.247, 5.912], [5.031, 0.62, 5.865], [8.786, 10.09, 6.302], [0.806, 8.976, 16.265], [5.19, 8.217, 10.338], [3.265, 8.41, 12.282], [1.553, 7.498, 8.806], [9.752, 8.802, 6.039], [9.444, 0.815, 5.45], [1.853, 4.984, 5.473], [2.544, 3.085, 11.567], [1.458, 4.965, 16.508], [6.438, 8.347, 14.789], [3.481, 10.115, 10.12], [3.449, 3.418, 10.21], [2.215, 0.545, 10.506], [2.727, 1.46, 11.792], [0.121, 3.906, 9.043], [8.699, 10.322, 7.917], [0.215, 7.669, 9.81], [10.349, 5.509, 11.406], [7.842, 5.013, 13.791], [0.008, 4.527, 15.995], [1.647, 1.565, 9.389], [2.088, 3.343, 7.407], [1.14, 5.907, 17.901], [8.196, 10.301, 9.4], [4.66, 3.124, 9.159], [7.417, 8.787, 9.474], [7.486, 4.052, 16.255], [5.295, 6.881, 6.438], [8.91, 0.588, 20.073], [7.796, 0.57, 23.905], [7.468, 9.32, 22.092], [4.672, 5.992, 19.703], [7.456, 0.726, 18.686], [8.905, 7.52, 19.976], [10.237, 0.575, 23.854], [4.939, 9.327, 21.896], [3.153, 9.403, 18.286], [2.183, 7.672, 18.523], [1.105, 4.07, 22.38], [2.545, 4.069, 23.907], [4.986, 7.575, 23.854], [8.942, 5.821, 23.48], [8.516, 2.667, 18.758], [7.796, 4.07, 23.909], [2.218, 2.32, 22.093], [10.288, 2.129, 19.75], [7.297, 7.629, 18.658], [2.245, 5.559, 15.148], [7.18, 4.128, 18.287], [6.052, 0.591, 20.245], [2.546, 0.57, 23.907], [3.602, 1.01, 19.521], [5.729, 9.183, 18.343], [0.875, 0.435, 20.27], [7.468, 2.322, 22.093], [3.69, 5.82, 23.482], [3.691, 9.319, 23.48], [6.355, 4.072, 22.382], [2.549, 3.731, 16.717], [10.205, 5.88, 19.665], [9.948, 9.336, 19.748], [2.218, 9.32, 22.092], [3.839, 6.746, 17.827], [6.16, 7.519, 20.283], [8.682, 5.62, 18.354], [3.698, 4.231, 19.636], [5.872, 2.39, 18.128], [5.479, 3.859, 14.673], [0.501, 8.946, 17.923], [0.892, 7.532, 20.155], [4.751, 2.591, 19.847], [1.105, 0.571, 22.381], [8.942, 2.321, 23.482], [10.237, 4.076, 23.851], [10.191, 2.328, 21.896], [6.142, 5.876, 18.284], [7.796, 7.57, 23.906], [1.106, 7.571, 22.379], [8.941, 9.32, 23.481], [2.546, 7.569, 23.905], [10.19, 9.33, 21.895], [10.189, 5.829, 21.895], [4.459, 9.631, 19.84], [4.273, 10.312, 16.149], [8.339, 9.366, 18.438], [3.489, 3.864, 14.794], [2.218, 5.819, 22.092], [4.485, 8.423, 16.745], [6.355, 7.571, 22.381], [0.442, 4.073, 20.187], [6.355, 0.57, 22.38], [6.295, 4.069, 20.223], [7.468, 5.82, 22.094], [10.237, 7.576, 23.851], [4.842, 8.0, 14.756], [3.691, 2.32, 23.482], [4.94, 2.326, 21.898], [4.986, 4.075, 23.853], [4.987, 0.572, 23.853], [4.939, 5.829, 21.897], [6.71, 7.887, 16.396], [1.61, 6.555, 12.936], [2.949, 4.043, 12.793], [8.668, 3.655, 10.677], [3.529, 7.673, 20.132], [0.94, 10.491, 15.648], [9.566, 2.35, 16.149], [5.946, 1.325, 15.595], [2.549, 1.21, 17.306], [9.028, 9.721, 14.002], [3.365, 1.952, 14.913], [0.554, 1.936, 17.966], [8.165, 6.436, 11.959], [7.804, 0.836, 16.752], [10.207, 8.165, 15.431], [3.109, 10.088, 14.04], [8.78, 6.246, 15.75]]}, "structure_after_r2SCAN": {"cell_angstrom": [10.5, 10.5, 29.0], "elements": "O Si O Si O O O Si Si Si Si O O O O O O O Si O O O O O O O O Si Si O O O Si Si Si Si O O O O O Si O Si Si O O Si O O O Si Si Si O O Si O O O O O O O O O O Si Si O O Si O O O Hf Hf O O O O Hf Hf O O Hf O O O Hf Hf O Hf O O O O O O Hf Hf Hf O Hf Hf O O O O O O O O O Hf Hf Hf O O O O Hf Hf O O O Hf O O Hf O Hf Hf O Hf O O O O Hf O O O O O Sr O O O O Sr Nd Nd Sr O O Sr O O Sr Sr", "tags": "00011100100010000111001100100010110000110000111000011111110011111011111012211122112222122111112111222211121111111112222122222211112121212212222211111111111111111", "positions_angstrom": [[5.39, 8.342, 5.725], [2.246, 3.444, 5.808], [2.34, 6.485, 7.792], [3.67, 8.607, 10.735], [6.046, 2.976, 10.054], [6.776, 10.09, 14.152], [1.194, 2.421, 5.091], [0.856, 8.887, 6.307], [7.615, 3.073, 9.596], [4.861, 2.137, 6.423], [2.404, 6.354, 6.163], [0.125, 1.775, 7.416], [7.847, 1.422, 9.518], [1.341, 10.381, 5.869], [5.27, 7.155, 8.04], [6.27, 3.005, 6.435], [5.158, 4.375, 8.283], [0.929, 3.156, 11.36], [10.296, 4.122, 10.672], [7.804, 7.849, 13.64], [3.773, 2.955, 5.516], [7.704, 4.504, 8.319], [10.216, 8.263, 12.26], [1.187, 9.973, 10.914], [3.962, 6.274, 5.795], [1.108, 8.76, 7.904], [2.73, 7.625, 9.868], [6.443, 4.4, 7.288], [5.823, 9.786, 6.338], [7.312, 9.922, 5.749], [9.268, 9.968, 10.545], [1.628, 7.661, 5.568], [10.484, 8.895, 10.841], [7.376, 3.933, 14.35], [0.986, 2.712, 8.396], [5.941, 8.342, 8.896], [6.418, 5.698, 6.296], [5.719, 9.681, 7.967], [7.912, 2.452, 14.006], [2.571, 8.366, 15.916], [4.353, 1.982, 7.974], [0.433, 1.247, 5.912], [5.031, 0.62, 5.865], [8.786, 10.09, 6.302], [1.078, 9.036, 15.993], [5.202, 8.208, 10.336], [3.249, 8.449, 12.241], [1.553, 7.498, 8.806], [9.752, 8.802, 6.039], [9.444, 0.815, 5.45], [1.853, 4.984, 5.473], [2.551, 3.073, 11.547], [1.7, 5.052, 16.306], [6.638, 8.506, 14.516], [3.55, 10.134, 10.074], [3.446, 3.416, 10.183], [2.272, 0.549, 10.446], [2.754, 1.446, 11.75], [0.121, 3.906, 9.043], [8.699, 10.322, 7.917], [0.195, 7.643, 9.768], [10.415, 5.515, 11.378], [7.982, 5.128, 13.521], [0.272, 4.718, 15.642], [1.69, 1.574, 9.346], [2.088, 3.343, 7.407], [1.371, 5.988, 17.673], [8.201, 10.303, 9.4], [4.667, 3.123, 9.16], [7.425, 8.78, 9.459], [7.773, 4.139, 15.969], [5.295, 6.881, 6.438], [9.174, 0.701, 19.792], [8.071, 0.66, 23.618], [7.743, 9.41, 21.805], [4.951, 6.087, 19.422], [7.738, 0.84, 18.396], [9.182, 7.626, 19.72], [10.512, 0.665, 23.567], [5.214, 9.417, 21.608], [3.37, 9.495, 18.035], [2.446, 7.753, 18.288], [1.38, 4.16, 22.094], [2.82, 4.159, 23.62], [5.261, 7.665, 23.567], [9.216, 5.91, 23.194], [8.79, 2.778, 18.46], [8.071, 4.16, 23.622], [2.493, 2.41, 21.806], [10.557, 2.229, 19.458], [7.586, 7.695, 18.422], [2.62, 5.668, 15.062], [7.442, 4.23, 18.002], [6.31, 0.695, 19.937], [2.821, 0.659, 23.62], [3.868, 1.143, 19.176], [5.96, 9.186, 18.136], [1.144, 0.518, 19.973], [7.743, 2.412, 21.806], [3.965, 5.91, 23.195], [3.966, 9.409, 23.193], [6.63, 4.162, 22.095], [2.686, 3.732, 16.521], [10.464, 5.978, 19.41], [10.212, 9.445, 19.479], [2.493, 9.41, 21.805], [4.077, 6.82, 17.575], [6.456, 7.541, 20.023], [8.935, 5.731, 18.088], [3.99, 4.326, 19.363], [6.145, 2.49, 17.796], [5.714, 3.879, 14.467], [0.744, 8.988, 17.631], [1.156, 7.625, 19.892], [5.037, 2.686, 19.556], [1.379, 0.66, 22.094], [9.217, 2.411, 23.195], [10.512, 4.166, 23.564], [10.466, 2.417, 21.61], [6.403, 5.974, 17.963], [8.071, 7.66, 23.619], [1.38, 7.66, 22.092], [9.216, 9.41, 23.194], [2.82, 7.659, 23.618], [10.464, 9.42, 21.608], [10.464, 5.919, 21.608], [4.698, 9.743, 19.569], [4.604, 10.407, 16.0], [8.578, 9.464, 18.194], [3.728, 3.922, 14.666], [2.493, 5.909, 21.805], [4.765, 8.493, 16.512], [6.63, 7.66, 22.094], [0.701, 4.164, 19.898], [6.63, 0.66, 22.093], [6.584, 4.155, 19.922], [7.743, 5.91, 21.808], [10.512, 7.665, 23.564], [5.058, 8.122, 14.493], [3.966, 2.409, 23.196], [5.215, 2.416, 21.611], [5.261, 4.164, 23.566], [5.261, 0.662, 23.566], [5.214, 5.919, 21.61], [6.953, 8.051, 16.109], [1.566, 6.73, 13.127], [3.008, 4.006, 12.754], [8.692, 3.636, 10.666], [3.801, 7.768, 19.87], [1.17, 10.56, 15.398], [9.828, 2.501, 15.882], [6.193, 1.447, 15.367], [2.783, 1.239, 17.051], [9.222, 9.901, 13.908], [3.675, 2.0, 14.823], [0.772, 1.971, 17.673], [8.264, 6.586, 11.732], [8.087, 0.902, 16.451], [10.537, 8.176, 15.117], [3.391, 10.164, 13.919], [8.941, 6.365, 15.471]]}, "notes_on_the_results": {"known_limit": "Where our DFT code holds a lanthanide's 4f shell in the core, it uses pslibrary's PAW files with an added f projector. That projector was set by agreement with VASP, so a repeat in VASP isn't wholly independent. "}, "run_times": ["melt and quench of 2 cells with the learned potential PET-MAD, 64 runs (161 atoms): 1,930 to 5,712 s each on 4 vCPUs (AMD EPYC, Intel Xeon).", "r²SCAN relaxation in our DFT code, 128 runs (161 atoms): 146 to 1,354 s each on 16 vCPUs (AMD EPYC, Intel Xeon).", "HSE06 single point in our DFT code, 4 runs (161 atoms): 535 to 1,103 s each on 16 vCPUs (AMD EPYC, Intel Xeon)."]}